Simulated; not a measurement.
{"formula": "Y2FeIr2", "space_group": "Immm", "property": "plasma frequency and Fermi velocity", "method": {"name": "r²SCAN", "program": "The DFT code and BoltzTraP2 26.3.1", "known_error": "In our tests on 28 metals, its plasma frequencies missed the measured ones by 13% in the median and were mostly too high, most of all in the magnets Fe and FeSn, at 1.7 and 2.6 times the measured."}, "notes": ["BoltzTraP2 interpolated the bands from 2130 irreducible k-points. The sums over the Fermi surface are at 300 K, without spin–orbit coupling. The plasma frequency is Drude's, unscreened. All electrons are taken to have one mean free path λ, which isn't calculated. Correlations that make electrons heavier are left out.", "These are the figures of the magnetic order that is given, and can change much with that order.", "The remaining notes are on the crystal's structure and ground state.", "r²SCAN puts the magnetic metals Cr, Fe and Co too low in energy beside many of their compounds, so one that has been made can seem unstable, most of all where that element is among its competing phases.", "r²SCAN can give a metal moments that are too large, or that the real one lacks, and can choose the wrong order."], "caution": "The crystal's structure or ground state is in some doubt; see the notes after the results.", "values": {"plasma_frequency_eV": 2.94, "rms_fermi_velocity_1e5_m_per_s": 3.27, "resistivity_times_mean_free_path_1e-16_ohm_m2": 20.8, "lowest_plasma_frequency_eV": 2.47, "highest_plasma_frequency_eV": 3.46, "resistivity_times_mean_free_path_along_best_axis_1e-16_ohm_m2": 15.0, "resistivity_times_mean_free_path_along_worst_axis_1e-16_ohm_m2": 28.0}, "structure": {"cell": {"a": 4.06, "b": 5.721, "c": 8.515}, "sites": [["Y", "4i", 0, 0, 0.296], ["Fe", "2b", 0, 0.5, 0.5], ["Ir", "4g", 0, 0.2646, 0]], "relaxed_in": "r²SCAN", "starting_structure": "a calculated one from the Alexandria database"}, "ground_state": {"method": "r²SCAN", "program": "dft", "energy_above_hull_meV_per_atom": 2, "magnetic_order": "antiferromagnetic"}, "notes_on_the_results": {"notes": ["The plasma frequency is 3.46 eV along a, 2.82 along b and 2.47 along c, with a root mean square of 2.94. On their own k-mesh, these sums have 0.61 states per eV and atom at the Fermi level.", "The resistivity times λ is 15.0 × 10⁻¹⁶ Ω m² along a, 23.9 along b and 28.0 along c, with a harmonic mean of 20.8.", "The remaining notes are on the crystal's structure and ground state.", "In its magnetic order, a distortion strains the crystal by up to 0.2%, which is averaged out in the structure that is given."]}, "run_times": {"this_property": ["r²SCAN single point with band energies, 11 runs (10 atoms, 540 k-points, spin-polarised): from 23 s (bands at 112 k-points) to 64 s (bands at 320 k-points) on 16 vCPUs (AMD EPYC), summing to 7.8 min.", "BoltzTraP2, band interpolation and Boltzmann transport, 4 runs (10 atoms, 14 bands): from 3 s (112 irreducible k-points) to 24 s (2,130 irreducible k-points) on 4 vCPUs (AMD EPYC), summing to 38 s.", "Together these used 2.1 vCPU-hours."]}}